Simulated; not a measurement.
{"formula": "BaSr2MgI8", "space_group": "P2/m", "property": "electric field gradients and quadrupole couplings", "method": {"name": "r²SCAN+rVV10", "program": "dft", "known_error": "In our tests on 74 crystals, 83 quadrupole couplings of various elements lay typically 10% from the measured ones, and within 25% four times in five, though small ones can be far off."}, "notes": ["The gradients are for atoms at rest. Vzz is the tensor's principal value of largest size. A coupling is the size of eQVzz/h, for the isotope's tabulated quadrupole moment Q (Stone, IAEA, INDC(NDS)-0833, 2021). A site's number counts its element's sites in the structure's order.", "Spin–orbit coupling is left out, which can move the gradients at and beside I. In our tests it moved some heavy elements' by next to nothing, and Bi's in Bi₂Se₃ by over half.", "The remaining notes are on the crystal's structure and ground state.", "The gap of a halide in r²SCAN+rVV10 is typically 25 to 35% too narrow, by our tests.", "With spin–orbit coupling a gap in r²SCAN+rVV10 is usually too narrow, so it needn't be nearer the real one than the gap without."], "caution": "Some of these results are doubtful; see the notes after them.", "values": {"sites": {"Ba": {"Vzz_1e21_V_per_m2": 5.53, "asymmetry": 0.54, "isotope": "137Ba", "quadrupole_coupling_size_MHz": 31.5, "highest_NQR_line_MHz": 16.5}, "Sr": {"Vzz_1e21_V_per_m2": 0.92, "asymmetry": 0.5, "isotope": "87Sr", "quadrupole_coupling_size_MHz": 6.76, "highest_NQR_line_MHz": 1.1}, "Mg": {"Vzz_1e21_V_per_m2": 0.59, "asymmetry": 0.17, "isotope": "25Mg", "quadrupole_coupling_size_MHz": 2.82, "highest_NQR_line_MHz": 0.841}, "I1": {"Vzz_1e21_V_per_m2": -9.17, "asymmetry": 0.15, "Vzz_axis": "at 78° to its shortest bond (to Sr)", "isotope": "127I", "quadrupole_coupling_size_MHz": 153, "highest_NQR_line_MHz": 45.6}, "I2": {"Vzz_1e21_V_per_m2": 22.0, "asymmetry": 0.84, "Vzz_axis": "towards a neighbouring Mg", "isotope": "127I", "quadrupole_coupling_size_MHz": 366, "highest_NQR_line_MHz": 99.3}, "I3": {"Vzz_1e21_V_per_m2": 19.2, "asymmetry": 0.87, "Vzz_axis": "towards a neighbouring Mg", "isotope": "127I", "quadrupole_coupling_size_MHz": 319, "highest_NQR_line_MHz": 86.1}}}, "structure": {"cell": {"a": 7.232, "b": 9.642, "c": 7.623, "beta": 90.58}, "sites": [["Ba", "1a", 0, 0, 0], ["Sr", "2l", 0.5, 0.2645, 0.5], ["Mg", "1b", 0, 0.5, 0], ["I", "2m", 0.2566, 0, 0.6321], ["I", "2n", 0.2313, 0.5, 0.6715], ["I", "4o", 0.2409, 0.2845, 0.1452]], "relaxed_in": "r²SCAN+rVV10", "starting_structure": "a calculated one from the Alexandria database"}, "ground_state": {"method": "r²SCAN+rVV10", "program": "dft", "energy_above_hull_meV_per_atom": 76, "magnetic_order": "none"}, "notes_on_the_results": {"notes": ["By Löwdin's projections, I1's p orbital along the axis of Vzz holds 1.85 electrons, and the two across it 1.77 each on average; I2's p orbital along the axis of Vzz holds 1.78 electrons, and the two across it 1.85 each on average; I3's p orbital along the axis of Vzz holds 1.79 electrons, and the two across it 1.85 each on average. These counts move charge from anions to cations, so they compare only between sites with like neighbours, and to about 0.03 electron. In our tests an imbalance of under 0.2 electron followed the gradient poorly.", "Where the asymmetry is near 1, Vzz's sign and axis say little."]}, "run_times": {"this_property": ["r²SCAN+rVV10 single point with electric field gradients (12 atoms, 72 k-points): 7 s on 16 vCPUs (AMD EPYC).", "r²SCAN+rVV10 single point (12 atoms, 72 k-points): 24 s on 16 vCPUs (Intel Xeon).", "Together these used 8.3 vCPU-minutes."]}}